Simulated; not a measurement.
{"material": "Sn in Ti", "family": "solutes and basal stacking faults in ruthenium and titanium", "design": {"metal": "Ti", "solute": "Sn"}, "subject": "A solute's effect on the basal stacking fault I₂ of an hcp metal", "method": "The DFT code: r²SCAN with PAW at 420 eV and Gaussian smearing of 0.2 eV, extrapolated to none. Periodic stacks of six basal layers of four atoms, with and without the intrinsic fault I₂, have their atoms relaxed in a fixed cell, on a mesh of 17×17×6 k-points in Ru and 15×15×6 in Ti. A solute's volume comes from the stress in a crystal of 96 atoms, which the learned potential PET-OMat (for Ru) or PET-MAD (for Ti) relaxes first. V, Cr, Mn, Fe and Co are given a starting spin. If that potential finds that a rattle lowers any stack with the solute, all four start from its rattled minima, on a coarser mesh.", "check_against_measurements": {"summary": "No measured slope was found for any hcp metal, so the checks are on others. Five solutes' slopes in Cu and Ag were off by 60% of their size, and the ratio between two pure fcc metals' faults by about 30%. A sixth slope, of Mg in Al (Kritzinger 1967), whose measured change is within its own error, was missed by 36 mJ/m² for each at.%. The one hcp metal with a measured fault, Co, came out with the wrong sign (−75 mJ/m², against 27, Korner 1983), and so isn't offered.", "properties": {"slope of the stacking-fault energy": {"bar": "unchecked", "least_change_taken_as_resolved": "20 mJ/m² per at.%"}}}, "limits": "All is at 0 K. The solute takes the place of a metal atom and lies at random, so it doesn't gather at the fault, and whether it would dissolve or precipitate isn't tested. Each solute has six images of itself two bond lengths away in its layer, with their spins parallel, and the slope is that between 0 and 4.2 at.%. A solute with spin starts from one state in each cell, and no lower one is sought.", "values": [{"property": "volume that one dissolved atom adds", "value": 3.405, "unit": "Å³"}, {"property": "stacking-fault energy of the pure metal", "value": 349.498, "unit": "mJ/m²"}, {"property": "slope of the stacking-fault energy", "value": -29.956, "unit": "mJ/m² per at.%"}], "report": "Ti is hcp here, with a = 2.935 Å, c = 4.637 Å and a bulk modulus of 118 GPa.\nIn the grain, Sn (in place of one Ti, 12 neighbours at 2.91–2.95 Å and the next at 4.16) changes the volume by +3.41 Å³, or +20% of one Ti atom's. The learned potential PET-MAD relaxed that cell, and r²SCAN relaxed it further.\nAt 0 K, the intrinsic stacking fault of pure Ti costs 349.5 mJ/m². With Sn as a quarter of the first, second or third layer from the fault, it costs 129.9, 207.9 or 336.3. Their mean, 224.7, stands for a random solution of 4.2 at.%, at that solution's own volume, so each at.% changes the fault's energy by -29.96 mJ/m².", "cells": [{"cell": "clean grain", "k_mesh": [5, 5, 4], "energy_eV": -240419.26746947475, "stress_GPa": [[-0.0823, -0.0, 0.0], [-0.0, -0.0823, 0.0], [0.0, 0.0, -0.0944]], "total_site_moment_bohr_magnetons": 0.0, "start_made_by": "the ideal lattice", "start_angstrom": {"symbols": ["Ti", "Ti", "Ti", "Ti", "Ti", "Ti", "Ti", "Ti", "Ti", "Ti", "Ti", "Ti", "Ti", "Ti", "Ti", "Ti", "Ti", "Ti", "Ti", "Ti", "Ti", "Ti", "Ti", "Ti", "Ti", "Ti", "Ti", "Ti", "Ti", "Ti", "Ti", "Ti", "Ti", "Ti", "Ti", "Ti", "Ti", "Ti", "Ti", "Ti", "Ti", "Ti", "Ti", "Ti", "Ti", "Ti", "Ti", "Ti", "Ti", "Ti", "Ti", "Ti", "Ti", "Ti", "Ti", "Ti", "Ti", "Ti", "Ti", "Ti", "Ti", "Ti", "Ti", "Ti", "Ti", "Ti", "Ti", "Ti", "Ti", "Ti", "Ti", "Ti", "Ti", "Ti", "Ti", "Ti", "Ti", "Ti", "Ti", "Ti", "Ti", "Ti", "Ti", "Ti", "Ti", "Ti", "Ti", "Ti", "Ti", "Ti", "Ti", "Ti", "Ti", "Ti", "Ti", "Ti"], "cell": [[11.7404, 0.0, 0.0], [-5.8702, 10.167485, 0.0], [0.0, 0.0, 13.9107]], "positions": [[0.0, 0.0, 0.0], [0.0, 1.694581, 2.31845], [0.0, 0.0, 4.6369], [0.0, 1.694581, 6.95535], [0.0, 0.0, 9.2738], [0.0, 1.694581, 11.59225], [-1.46755, 2.541871, 0.0], [-1.46755, 4.236452, 2.31845], [-1.46755, 2.541871, 4.6369], [-1.46755, 4.236452, 6.95535], [-1.46755, 2.541871, 9.2738], [-1.46755, 4.236452, 11.59225], [-2.9351, 5.083742, 0.0], [-2.9351, 6.778323, 2.31845], [-2.9351, 5.083742, 4.6369], [-2.9351, 6.778323, 6.95535], [-2.9351, 5.083742, 9.2738], [-2.9351, 6.778323, 11.59225], [-4.40265, 7.625613, 0.0], [-4.40265, 9.320194, 2.31845], [-4.40265, 7.625613, 4.6369], [-4.40265, 9.320194, 6.95535], [-4.40265, 7.625613, 9.2738], [-4.40265, 9.320194, 11.59225], [2.9351, 0.0, 0.0], [2.9351, 1.694581, 2.31845], [2.9351, 0.0, 4.6369], [2.9351, 1.694581, 6.95535], [2.9351, 0.0, 9.2738], [2.9351, 1.694581, 11.59225], [1.46755, 2.541871, 0.0], [1.46755, 4.236452, 2.31845], [1.46755, 2.541871, 4.6369], [1.46755, 4.236452, 6.95535], [1.46755, 2.541871, 9.2738], [1.46755, 4.236452, 11.59225], [0.0, 5.083742, 0.0], [0.0, 6.778323, 2.31845], [0.0, 5.083742, 4.6369], [0.0, 6.778323, 6.95535], [0.0, 5.083742, 9.2738], [0.0, 6.778323, 11.59225], [-1.46755, 7.625613, 0.0], [-1.46755, 9.320194, 2.31845], [-1.46755, 7.625613, 4.6369], [-1.46755, 9.320194, 6.95535], [-1.46755, 7.625613, 9.2738], [-1.46755, 9.320194, 11.59225], [5.8702, 0.0, 0.0], [5.8702, 1.694581, 2.31845], [5.8702, 0.0, 4.6369], [5.8702, 1.694581, 6.95535], [5.8702, 0.0, 9.2738], [5.8702, 1.694581, 11.59225], [4.40265, 2.541871, 0.0], [4.40265, 4.236452, 2.31845], [4.40265, 2.541871, 4.6369], [4.40265, 4.236452, 6.95535], [4.40265, 2.541871, 9.2738], [4.40265, 4.236452, 11.59225], [2.9351, 5.083742, 0.0], [2.9351, 6.778323, 2.31845], [2.9351, 5.083742, 4.6369], [2.9351, 6.778323, 6.95535], [2.9351, 5.083742, 9.2738], [2.9351, 6.778323, 11.59225], [1.46755, 7.625613, 0.0], [1.46755, 9.320194, 2.31845], [1.46755, 7.625613, 4.6369], [1.46755, 9.320194, 6.95535], [1.46755, 7.625613, 9.2738], [1.46755, 9.320194, 11.59225], [8.8053, 0.0, 0.0], [8.8053, 1.694581, 2.31845], [8.8053, 0.0, 4.6369], [8.8053, 1.694581, 6.95535], [8.8053, 0.0, 9.2738], [8.8053, 1.694581, 11.59225], [7.33775, 2.541871, 0.0], [7.33775, 4.236452, 2.31845], [7.33775, 2.541871, 4.6369], [7.33775, 4.236452, 6.95535], [7.33775, 2.541871, 9.2738], [7.33775, 4.236452, 11.59225], [5.8702, 5.083742, 0.0], [5.8702, 6.778323, 2.31845], [5.8702, 5.083742, 4.6369], [5.8702, 6.778323, 6.95535], [5.8702, 5.083742, 9.2738], [5.8702, 6.778323, 11.59225], [4.40265, 7.625613, 0.0], [4.40265, 9.320194, 2.31845], [4.40265, 7.625613, 4.6369], [4.40265, 9.320194, 6.95535], [4.40265, 7.625613, 9.2738], [4.40265, 9.320194, 11.59225]]}, "relaxed_by_dft_angstrom": {"symbols": ["Ti", "Ti", "Ti", "Ti", "Ti", "Ti", "Ti", "Ti", "Ti", "Ti", "Ti", "Ti", "Ti", "Ti", "Ti", "Ti", "Ti", "Ti", "Ti", "Ti", "Ti", "Ti", "Ti", "Ti", "Ti", "Ti", "Ti", "Ti", "Ti", "Ti", "Ti", "Ti", "Ti", "Ti", "Ti", "Ti", "Ti", "Ti", "Ti", "Ti", "Ti", "Ti", "Ti", "Ti", "Ti", "Ti", "Ti", "Ti", "Ti", "Ti", "Ti", "Ti", "Ti", "Ti", "Ti", "Ti", "Ti", "Ti", "Ti", "Ti", "Ti", "Ti", "Ti", "Ti", "Ti", "Ti", "Ti", "Ti", "Ti", "Ti", "Ti", "Ti", "Ti", "Ti", "Ti", "Ti", "Ti", "Ti", "Ti", "Ti", "Ti", "Ti", "Ti", "Ti", "Ti", "Ti", "Ti", "Ti", "Ti", "Ti", "Ti", "Ti", "Ti", "Ti", "Ti", "Ti"], "cell": [[11.7404, 0.0, 0.0], [-5.8702, 10.167485, 0.0], [0.0, 0.0, 13.9107]], "positions": [[-0.0, -0.0, -0.0], [0.0, 1.694581, 2.31845], [-0.0, -0.0, 4.6369], [0.0, 1.694581, 6.95535], [-0.0, -0.0, 9.2738], [0.0, 1.694581, 11.59225], [-1.46755, 2.541871, -0.0], [-1.46755, 4.236452, 2.31845], [-1.46755, 2.541871, 4.6369], [-1.46755, 4.236452, 6.95535], [-1.46755, 2.541871, 9.2738], [-1.46755, 4.236452, 11.59225], [-2.9351, 5.083742, -0.0], [-2.9351, 6.778323, 2.31845], [-2.9351, 5.083742, 4.6369], [-2.9351, 6.778323, 6.95535], [-2.9351, 5.083742, 9.2738], [-2.9351, 6.778323, 11.59225], [-4.40265, 7.625613, -0.0], [-4.40265, 9.320194, 2.31845], [-4.40265, 7.625613, 4.6369], [-4.40265, 9.320194, 6.95535], [-4.40265, 7.625613, 9.2738], [-4.40265, 9.320194, 11.59225], [2.9351, -0.0, -0.0], [2.9351, 1.694581, 2.31845], [2.9351, -0.0, 4.6369], [2.9351, 1.694581, 6.95535], [2.9351, -0.0, 9.2738], [2.9351, 1.694581, 11.59225], [1.46755, 2.541871, -0.0], [1.46755, 4.236452, 2.31845], [1.46755, 2.541871, 4.6369], [1.46755, 4.236452, 6.95535], [1.46755, 2.541871, 9.2738], [1.46755, 4.236452, 11.59225], [-0.0, 5.083742, -0.0], [-0.0, 6.778323, 2.31845], [-0.0, 5.083742, 4.6369], [-0.0, 6.778323, 6.95535], [-0.0, 5.083742, 9.2738], [-0.0, 6.778323, 11.59225], [-1.46755, 7.625613, -0.0], [-1.46755, 9.320194, 2.31845], [-1.46755, 7.625613, 4.6369], [-1.46755, 9.320194, 6.95535], [-1.46755, 7.625613, 9.2738], [-1.46755, 9.320194, 11.59225], [5.8702, -0.0, -0.0], [5.8702, 1.694581, 2.31845], [5.8702, -0.0, 4.6369], [5.8702, 1.694581, 6.95535], [5.8702, -0.0, 9.2738], [5.8702, 1.694581, 11.59225], [4.40265, 2.541871, -0.0], [4.40265, 4.236452, 2.31845], [4.40265, 2.541871, 4.6369], [4.40265, 4.236452, 6.95535], [4.40265, 2.541871, 9.2738], [4.40265, 4.236452, 11.59225], [2.9351, 5.083742, -0.0], [2.9351, 6.778323, 2.31845], [2.9351, 5.083742, 4.6369], [2.9351, 6.778323, 6.95535], [2.9351, 5.083742, 9.2738], [2.9351, 6.778323, 11.59225], [1.46755, 7.625613, -0.0], [1.46755, 9.320194, 2.31845], [1.46755, 7.625613, 4.6369], [1.46755, 9.320194, 6.95535], [1.46755, 7.625613, 9.2738], [1.46755, 9.320194, 11.59225], [8.8053, -0.0, -0.0], [8.8053, 1.694581, 2.31845], [8.8053, -0.0, 4.6369], [8.8053, 1.694581, 6.95535], [8.8053, -0.0, 9.2738], [8.8053, 1.694581, 11.59225], [7.33775, 2.541871, -0.0], [7.33775, 4.236452, 2.31845], [7.33775, 2.541871, 4.6369], [7.33775, 4.236452, 6.95535], [7.33775, 2.541871, 9.2738], [7.33775, 4.236452, 11.59225], [5.8702, 5.083742, -0.0], [5.8702, 6.778323, 2.31845], [5.8702, 5.083742, 4.6369], [5.8702, 6.778323, 6.95535], [5.8702, 5.083742, 9.2738], [5.8702, 6.778323, 11.59225], [4.40265, 7.625613, -0.0], [4.40265, 9.320194, 2.31845], [4.40265, 7.625613, 4.6369], [4.40265, 9.320194, 6.95535], [4.40265, 7.625613, 9.2738], [4.40265, 9.320194, 11.59225]]}}, {"cell": "grain with one Sn", "site": "in place of one Ti, 12 neighbours at 2.91–2.95 Å and the next at 4.16", "energy_from_the_grain_eV": 0.0, "k_mesh": [5, 5, 4], "energy_eV": -243954.54892041572, "stress_GPa": [[-0.2401, -0.0, -0.0], [-0.0, -0.2401, -0.0], [-0.0, -0.0, -0.5017]], "total_site_moment_bohr_magnetons": 0.0, "start_made_by": "relaxation in the learned potential PET-MAD", "start_angstrom": {"symbols": ["Sn", "Ti", "Ti", "Ti", "Ti", "Ti", "Ti", "Ti", "Ti", "Ti", "Ti", "Ti", "Ti", "Ti", "Ti", "Ti", "Ti", "Ti", "Ti", "Ti", "Ti", "Ti", "Ti", "Ti", "Ti", "Ti", "Ti", "Ti", "Ti", "Ti", "Ti", "Ti", "Ti", "Ti", "Ti", "Ti", "Ti", "Ti", "Ti", "Ti", "Ti", "Ti", "Ti", "Ti", "Ti", "Ti", "Ti", "Ti", "Ti", "Ti", "Ti", "Ti", "Ti", "Ti", "Ti", "Ti", "Ti", "Ti", "Ti", "Ti", "Ti", "Ti", "Ti", "Ti", "Ti", "Ti", "Ti", "Ti", "Ti", "Ti", "Ti", "Ti", "Ti", "Ti", "Ti", "Ti", "Ti", "Ti", "Ti", "Ti", "Ti", "Ti", "Ti", "Ti", "Ti", "Ti", "Ti", "Ti", "Ti", "Ti", "Ti", "Ti", "Ti", "Ti", "Ti", "Ti"], "cell": [[11.7404, 0.0, 0.0], [-5.8702, 10.167485, 0.0], [0.0, 0.0, 13.9107]], "positions": [[0.000944, 0.003896, 0.004883], [0.000944, 1.705031, 2.342845], [0.000944, 0.003896, 4.613405], [0.000944, 1.693787, 6.960233], [0.000944, 0.003896, 9.307061], [0.000944, 1.705031, 11.577621], [-1.510794, 2.536631, 0.004883], [-1.464083, 4.228996, 2.321736], [-1.463093, 2.546739, 4.647535], [-1.463934, 4.243794, 6.960233], [-1.463093, 2.546739, 9.272931], [-1.464083, 4.228996, 11.59873], [-2.919504, 5.096098, 0.004883], [-2.942726, 6.79008, 2.321736], [-2.937302, 5.085822, 4.63901], [-2.929836, 6.782811, 6.960233], [-2.937302, 5.085822, 9.281456], [-2.942726, 6.79008, 11.59873], [-4.431712, 7.59581, 0.004883], [-4.39603, 9.320814, 2.342845], [-4.399108, 7.632066, 4.647535], [-4.405767, 9.326436, 6.960233], [-4.399108, 7.632066, 9.272931], [-4.39603, 9.320814, 11.577621], [2.950226, 0.046732, 0.004883], [2.963161, 1.714133, 2.355382], [2.935129, 0.000368, 4.647535], [2.936803, 1.698915, 6.960233], [2.935129, 0.000368, 9.272931], [2.963161, 1.714133, 11.565085], [1.512682, 2.536631, 0.004883], [1.465971, 4.228996, 2.321736], [1.464981, 2.546739, 4.647535], [1.465822, 4.243794, 6.960233], [1.464981, 2.546739, 9.272931], [1.465971, 4.228996, 11.59873], [0.000944, 5.050685, 0.004883], [0.000944, 6.782219, 2.301926], [0.000944, 5.089837, 4.63541], [0.000944, 6.782219, 6.960233], [0.000944, 5.089837, 9.285056], [0.000944, 6.782219, 11.61854], [-1.498609, 7.647987, 0.004883], [-1.477699, 9.327582, 2.321736], [-1.464702, 7.628411, 4.63541], [-1.464958, 9.320054, 6.960233], [-1.464702, 7.628411, 9.285056], [-1.477699, 9.327582, 11.59873], [5.871144, -0.013022, 0.004883], [5.871144, 1.699186, 2.317491], [5.871144, 0.007529, 4.63901], [5.871144, 1.694246, 6.960233], [5.871144, 0.007529, 9.281456], [5.871144, 1.699186, 11.602975], [4.392946, 2.53962, 0.004883], [4.404208, 4.239994, 2.317491], [4.410332, 2.549658, 4.650374], [4.39993, 4.242464, 6.960233], [4.410332, 2.549658, 9.270092], [4.404208, 4.239994, 11.602975], [2.921392, 5.096098, 0.004883], [2.944614, 6.79008, 2.321736], [2.939191, 5.085822, 4.63901], [2.931724, 6.782811, 6.960233], [2.939191, 5.085822, 9.281456], [2.944614, 6.79008, 11.59873], [1.500497, 7.647987, 0.004883], [1.479587, 9.327582, 2.321736], [1.466591, 7.628411, 4.63541], [1.466846, 9.320054, 6.960233], [1.466591, 7.628411, 9.285056], [1.479587, 9.327582, 11.59873], [8.792062, 0.046732, 0.004883], [8.779128, 1.714133, 2.355382], [8.807159, 0.000368, 4.647535], [8.805485, 1.698915, 6.960233], [8.807159, 0.000368, 9.272931], [8.779128, 1.714133, 11.565085], [7.349342, 2.53962, 0.004883], [7.33808, 4.239994, 2.317491], [7.331956, 2.549658, 4.650374], [7.342359, 4.242464, 6.960233], [7.331956, 2.549658, 9.270092], [7.33808, 4.239994, 11.602975], [5.871144, 5.099934, 0.004883], [5.871144, 6.750908, 2.355382], [5.871144, 5.079858, 4.650374], [5.871144, 6.781343, 6.960233], [5.871144, 5.079858, 9.270092], [5.871144, 6.750908, 11.565085], [4.433601, 7.59581, 0.004883], [4.397918, 9.320814, 2.342845], [4.400996, 7.632066, 4.647535], [4.407656, 9.326436, 6.960233], [4.400996, 7.632066, 9.272931], [4.397918, 9.320814, 11.577621]]}, "relaxed_by_dft_angstrom": {"symbols": ["Sn", "Ti", "Ti", "Ti", "Ti", "Ti", "Ti", "Ti", "Ti", "Ti", "Ti", "Ti", "Ti", "Ti", "Ti", "Ti", "Ti", "Ti", "Ti", "Ti", "Ti", "Ti", "Ti", "Ti", "Ti", "Ti", "Ti", "Ti", "Ti", "Ti", "Ti", "Ti", "Ti", "Ti", "Ti", "Ti", "Ti", "Ti", "Ti", "Ti", "Ti", "Ti", "Ti", "Ti", "Ti", "Ti", "Ti", "Ti", "Ti", "Ti", "Ti", "Ti", "Ti", "Ti", "Ti", "Ti", "Ti", "Ti", "Ti", "Ti", "Ti", "Ti", "Ti", "Ti", "Ti", "Ti", "Ti", "Ti", "Ti", "Ti", "Ti", "Ti", "Ti", "Ti", "Ti", "Ti", "Ti", "Ti", "Ti", "Ti", "Ti", "Ti", "Ti", "Ti", "Ti", "Ti", "Ti", "Ti", "Ti", "Ti", "Ti", "Ti", "Ti", "Ti", "Ti", "Ti"], "cell": [[11.7404, 0.0, 0.0], [-5.8702, 10.167485, 0.0], [0.0, 0.0, 13.9107]], "positions": [[0.000944, 0.003896, 0.004883], [0.000944, 1.70845, 2.359509], [0.000944, 0.003896, 4.618236], [0.000944, 1.692193, 6.960233], [0.000944, 0.003896, 9.30223], [0.000944, 1.70845, 11.560957], [-1.49474, 2.542658, 0.004883], [-1.469846, 4.233572, 2.329438], [-1.462937, 2.546959, 4.647905], [-1.465758, 4.244898, 6.960233], [-1.462937, 2.546959, 9.272561], [-1.469846, 4.233572, 11.591028], [-2.929016, 5.090606, 0.004883], [-2.941645, 6.782801, 2.329438], [-2.937737, 5.085571, 4.641604], [-2.929792, 6.780679, 6.960233], [-2.937737, 5.085571, 9.278862], [-2.941645, 6.782801, 11.591028], [-4.418466, 7.6067, 0.004883], [-4.393069, 9.319104, 2.359509], [-4.39884, 7.632091, 4.647905], [-4.407148, 9.327233, 6.960233], [-4.39884, 7.632091, 9.272561], [-4.393069, 9.319104, 11.560957], [2.947419, 0.029816, 0.004883], [2.972092, 1.719289, 2.356095], [2.935242, 0.000123, 4.647905], [2.932813, 1.696612, 6.960233], [2.935242, 0.000123, 9.272561], [2.972092, 1.719289, 11.564371], [1.496628, 2.542658, 0.004883], [1.471735, 4.233572, 2.329438], [1.464826, 2.546959, 4.647905], [1.467646, 4.244898, 6.960233], [1.464826, 2.546959, 9.272561], [1.471735, 4.233572, 11.591028], [0.000944, 5.075014, 0.004883], [0.000944, 6.782219, 2.306981], [0.000944, 5.091803, 4.637663], [0.000944, 6.782219, 6.960233], [0.000944, 5.091803, 9.282803], [0.000944, 6.782219, 11.613485], [-1.477539, 7.635822, 0.004883], [-1.470854, 9.330285, 2.329438], [-1.462999, 7.627428, 4.637663], [-1.46309, 9.321082, 6.960233], [-1.462999, 7.627428, 9.282803], [-1.470854, 9.330285, 11.591028], [5.871144, -0.002039, 0.004883], [5.871144, 1.708448, 2.325696], [5.871144, 0.008031, 4.641604], [5.871144, 1.692723, 6.960233], [5.871144, 0.008031, 9.278862], [5.871144, 1.708448, 11.59477], [4.414841, 2.552261, 0.004883], [4.412229, 4.235363, 2.325696], [4.409166, 2.548984, 4.655099], [4.398611, 4.243225, 6.960233], [4.409166, 2.548984, 9.265367], [4.412229, 4.235363, 11.59477], [2.930905, 5.090606, 0.004883], [2.943533, 6.782801, 2.329438], [2.939625, 5.085571, 4.641604], [2.93168, 6.780679, 6.960233], [2.939625, 5.085571, 9.278862], [2.943533, 6.782801, 11.591028], [1.479427, 7.635822, 0.004883], [1.472743, 9.330285, 2.329438], [1.464887, 7.627428, 4.637663], [1.464978, 9.321082, 6.960233], [1.464887, 7.627428, 9.282803], [1.472743, 9.330285, 11.591028], [8.79487, 0.029816, 0.004883], [8.770196, 1.719289, 2.356095], [8.807047, 0.000123, 4.647905], [8.809475, 1.696612, 6.960233], [8.807047, 0.000123, 9.272561], [8.770196, 1.719289, 11.564371], [7.327448, 2.552261, 0.004883], [7.330059, 4.235363, 2.325696], [7.333123, 2.548984, 4.655099], [7.343677, 4.243225, 6.960233], [7.333123, 2.548984, 9.265367], [7.330059, 4.235363, 11.59477], [5.871144, 5.074652, 0.004883], [5.871144, 6.740595, 2.356095], [5.871144, 5.081205, 4.655099], [5.871144, 6.78595, 6.960233], [5.871144, 5.081205, 9.265367], [5.871144, 6.740595, 11.564371], [4.420354, 7.6067, 0.004883], [4.394958, 9.319104, 2.359509], [4.400728, 7.632091, 4.647905], [4.409036, 9.327233, 6.960233], [4.400728, 7.632091, 9.272561], [4.394958, 9.319104, 11.560957]]}}, {"cell": "close-packed stack, pure, with no fault", "k_mesh": [15, 15, 6], "energy_eV": -60104.81700104462, "stress_GPa": [[-0.0911, -0.0, 0.0], [-0.0, -0.0911, 0.0], [0.0, 0.0, -0.0926]], "total_site_moment_bohr_magnetons": 0.0, "start_made_by": "the ideal lattice", "start_angstrom": {"symbols": ["Ti", "Ti", "Ti", "Ti", "Ti", "Ti", "Ti", "Ti", "Ti", "Ti", "Ti", "Ti", "Ti", "Ti", "Ti", "Ti", "Ti", "Ti", "Ti", "Ti", "Ti", "Ti", "Ti", "Ti"], "cell": [[5.87, 0.0, 0.0], [2.935, 5.083569, 0.0], [0.0, 0.0, 13.911]], "positions": [[0.0, 0.0, 0.0], [7.3375, 4.236308, 2.3185], [1.4675, 2.541785, 0.0], [5.87, 1.694523, 2.3185], [2.935, 0.0, 0.0], [4.4025, 4.236308, 2.3185], [4.4025, 2.541785, 0.0], [2.935, 1.694523, 2.3185], [0.0, 0.0, 4.637], [7.3375, 4.236308, 6.9555], [1.4675, 2.541785, 4.637], [5.87, 1.694523, 6.9555], [2.935, 0.0, 4.637], [4.4025, 4.236308, 6.9555], [4.4025, 2.541785, 4.637], [2.935, 1.694523, 6.9555], [0.0, 0.0, 9.274], [7.3375, 4.236308, 11.5925], [1.4675, 2.541785, 9.274], [5.87, 1.694523, 11.5925], [2.935, 0.0, 9.274], [4.4025, 4.236308, 11.5925], [4.4025, 2.541785, 9.274], [2.935, 1.694523, 11.5925]]}, "relaxed_by_dft_angstrom": {"symbols": ["Ti", "Ti", "Ti", "Ti", "Ti", "Ti", "Ti", "Ti", "Ti", "Ti", "Ti", "Ti", "Ti", "Ti", "Ti", "Ti", "Ti", "Ti", "Ti", "Ti", "Ti", "Ti", "Ti", "Ti"], "cell": [[5.87, 0.0, 0.0], [2.935, 5.083569, 0.0], [0.0, 0.0, 13.911]], "positions": [[-0.0, 0.0, 0.0], [7.3375, 4.236308, 2.3185], [1.4675, 2.541785, 0.0], [5.87, 1.694523, 2.3185], [2.935, 0.0, 0.0], [4.4025, 4.236308, 2.3185], [4.4025, 2.541785, 0.0], [2.935, 1.694523, 2.3185], [-0.0, 0.0, 4.637], [7.3375, 4.236308, 6.9555], [1.4675, 2.541785, 4.637], [5.87, 1.694523, 6.9555], [2.935, 0.0, 4.637], [4.4025, 4.236308, 6.9555], [4.4025, 2.541785, 4.637], [2.935, 1.694523, 6.9555], [-0.0, 0.0, 9.274], [7.3375, 4.236308, 11.5925], [1.4675, 2.541785, 9.274], [5.87, 1.694523, 11.5925], [2.935, 0.0, 9.274], [4.4025, 4.236308, 11.5925], [4.4025, 2.541785, 9.274], [2.935, 1.694523, 11.5925]]}}, {"cell": "close-packed stack, pure, with a fault", "k_mesh": [15, 15, 6], "energy_eV": -60104.166062664975, "stress_GPa": [[0.0061, 0.0, -0.0003], [0.0, 0.0061, 0.0002], [-0.0003, 0.0002, -1.2946]], "total_site_moment_bohr_magnetons": 0.0, "start_made_by": "the ideal lattice", "start_angstrom": {"symbols": ["Ti", "Ti", "Ti", "Ti", "Ti", "Ti", "Ti", "Ti", "Ti", "Ti", "Ti", "Ti", "Ti", "Ti", "Ti", "Ti", "Ti", "Ti", "Ti", "Ti", "Ti", "Ti", "Ti", "Ti"], "cell": [[5.87, 0.0, 0.0], [2.935, 5.083569, 0.0], [-1.4675, 0.847262, 13.911]], "positions": [[0.0, 0.0, 0.0], [7.3375, 4.236308, 2.3185], [1.4675, 2.541785, 0.0], [5.87, 1.694523, 2.3185], [2.935, 0.0, 0.0], [4.4025, 4.236308, 2.3185], [4.4025, 2.541785, 0.0], [2.935, 1.694523, 2.3185], [2.935, 5.083569, 4.637], [1.4675, 4.236308, 6.9555], [1.4675, 2.541785, 4.637], [-0.0, 1.694523, 6.9555], [5.87, 5.083569, 4.637], [4.4025, 4.236308, 6.9555], [4.4025, 2.541785, 4.637], [2.935, 1.694523, 6.9555], [2.935, 5.083569, 9.274], [1.4675, 4.236308, 11.5925], [1.4675, 2.541785, 9.274], [-0.0, 1.694523, 11.5925], [5.87, 5.083569, 9.274], [4.4025, 4.236308, 11.5925], [4.4025, 2.541785, 9.274], [2.935, 1.694523, 11.5925]]}, "relaxed_by_dft_angstrom": {"symbols": ["Ti", "Ti", "Ti", "Ti", "Ti", "Ti", "Ti", "Ti", "Ti", "Ti", "Ti", "Ti", "Ti", "Ti", "Ti", "Ti", "Ti", "Ti", "Ti", "Ti", "Ti", "Ti", "Ti", "Ti"], "cell": [[5.87, 0.0, 0.0], [2.935, 5.083569, 0.0], [-1.4675, 0.847262, 13.911]], "positions": [[0.000113, -6.5e-05, 0.008602], [7.337815, 4.236126, 2.331054], [1.467613, 2.541719, 0.008602], [5.870315, 1.694342, 2.331054], [2.935113, -6.5e-05, 0.008602], [4.402815, 4.236126, 2.331054], [4.402613, 2.541719, 0.008602], [2.935315, 1.694342, 2.331054], [2.935317, 5.083386, 4.650367], [1.467183, 4.236491, 6.942133], [1.467817, 2.541601, 4.650367], [-0.000317, 1.694707, 6.942133], [5.870317, 5.083386, 4.650367], [4.402183, 4.236491, 6.942133], [4.402817, 2.541601, 4.650367], [2.934683, 1.694707, 6.942133], [2.934685, 5.083751, 9.261446], [1.467387, 4.236373, 11.583898], [1.467185, 2.541966, 9.261446], [-0.000113, 1.694589, 11.583898], [5.869685, 5.083751, 9.261446], [4.402387, 4.236373, 11.583898], [4.402185, 2.541966, 9.261446], [2.934887, 1.694589, 11.583898]]}}, {"cell": "close-packed stack, one Sn, with no fault", "k_mesh": [15, 15, 6], "energy_eV": -63640.10344430328, "stress_GPa": [[0.1565, -0.0, -0.0], [-0.0, 0.1565, -0.0], [-0.0, -0.0, -0.2326]], "total_site_moment_bohr_magnetons": 0.0, "start_made_by": "the ideal lattice", "start_angstrom": {"symbols": ["Sn", "Ti", "Ti", "Ti", "Ti", "Ti", "Ti", "Ti", "Ti", "Ti", "Ti", "Ti", "Ti", "Ti", "Ti", "Ti", "Ti", "Ti", "Ti", "Ti", "Ti", "Ti", "Ti", "Ti"], "cell": [[5.886, 0.0, 0.0], [2.943, 5.097426, 0.0], [0.0, 0.0, 13.95]], "positions": [[0.0, 0.0, 0.0], [7.3575, 4.247855, 2.325], [1.4715, 2.548713, 0.0], [5.886, 1.699142, 2.325], [2.943, 0.0, 0.0], [4.4145, 4.247855, 2.325], [4.4145, 2.548713, 0.0], [2.943, 1.699142, 2.325], [0.0, 0.0, 4.65], [7.3575, 4.247855, 6.975], [1.4715, 2.548713, 4.65], [5.886, 1.699142, 6.975], [2.943, 0.0, 4.65], [4.4145, 4.247855, 6.975], [4.4145, 2.548713, 4.65], [2.943, 1.699142, 6.975], [0.0, 0.0, 9.3], [7.3575, 4.247855, 11.625], [1.4715, 2.548713, 9.3], [5.886, 1.699142, 11.625], [2.943, 0.0, 9.3], [4.4145, 4.247855, 11.625], [4.4145, 2.548713, 9.3], [2.943, 1.699142, 11.625]]}, "relaxed_by_dft_angstrom": {"symbols": ["Sn", "Ti", "Ti", "Ti", "Ti", "Ti", "Ti", "Ti", "Ti", "Ti", "Ti", "Ti", "Ti", "Ti", "Ti", "Ti", "Ti", "Ti", "Ti", "Ti", "Ti", "Ti", "Ti", "Ti"], "cell": [[5.886, 0.0, 0.0], [2.943, 5.097426, 0.0], [0.0, 0.0, 13.95]], "positions": [[-0.0, 0.0, 0.0], [7.342182, 4.239011, 2.358708], [1.49468, 2.53533, 0.0], [5.886, 1.716829, 2.358708], [2.943, 0.026766, 0.0], [4.429818, 4.239011, 2.358708], [4.39132, 2.53533, 0.0], [2.943, 1.699142, 2.411968], [-0.0, 0.0, 4.616219], [7.366398, 4.252992, 6.975], [1.462181, 2.554093, 4.663963], [5.886, 1.688867, 6.975], [2.943, -0.01076, 4.663963], [4.405602, 4.252992, 6.975], [4.423819, 2.554093, 4.663963], [2.943, 1.699142, 6.975], [-0.0, 0.0, 9.333781], [7.342182, 4.239011, 11.591292], [1.462181, 2.554093, 9.286037], [5.886, 1.716829, 11.591292], [2.943, -0.01076, 9.286037], [4.429818, 4.239011, 11.591292], [4.423819, 2.554093, 9.286037], [2.943, 1.699142, 11.538032]]}}, {"cell": "close-packed stack, one Sn in layer 1 from a fault", "k_mesh": [15, 15, 6], "energy_eV": -63639.86021487316, "stress_GPa": [[0.5004, 0.0046, -0.0191], [0.0046, 0.5057, 0.011], [-0.0191, 0.011, -1.117]], "total_site_moment_bohr_magnetons": 0.0, "start_made_by": "the ideal lattice", "start_angstrom": {"symbols": ["Sn", "Ti", "Ti", "Ti", "Ti", "Ti", "Ti", "Ti", "Ti", "Ti", "Ti", "Ti", "Ti", "Ti", "Ti", "Ti", "Ti", "Ti", "Ti", "Ti", "Ti", "Ti", "Ti", "Ti"], "cell": [[5.886, 0.0, 0.0], [2.943, 5.097426, 0.0], [-1.4715, 0.849571, 13.95]], "positions": [[0.0, 0.0, 0.0], [7.3575, 4.247855, 2.325], [1.4715, 2.548713, 0.0], [5.886, 1.699142, 2.325], [2.943, 0.0, 0.0], [4.4145, 4.247855, 2.325], [4.4145, 2.548713, 0.0], [2.943, 1.699142, 2.325], [2.943, 5.097426, 4.65], [1.4715, 4.247855, 6.975], [1.4715, 2.548713, 4.65], [0.0, 1.699142, 6.975], [5.886, 5.097426, 4.65], [4.4145, 4.247855, 6.975], [4.4145, 2.548713, 4.65], [2.943, 1.699142, 6.975], [2.943, 5.097426, 9.3], [1.4715, 4.247855, 11.625], [1.4715, 2.548713, 9.3], [-0.0, 1.699142, 11.625], [5.886, 5.097426, 9.3], [4.4145, 4.247855, 11.625], [4.4145, 2.548713, 9.3], [2.943, 1.699142, 11.625]]}, "relaxed_by_dft_angstrom": {"symbols": ["Sn", "Ti", "Ti", "Ti", "Ti", "Ti", "Ti", "Ti", "Ti", "Ti", "Ti", "Ti", "Ti", "Ti", "Ti", "Ti", "Ti", "Ti", "Ti", "Ti", "Ti", "Ti", "Ti", "Ti"], "cell": [[5.886, 0.0, 0.0], [2.943, 5.097426, 0.0], [-1.4715, 0.849571, 13.95]], "positions": [[-0.000457, 0.000264, -0.023319], [7.352824, 4.242011, 2.358066], [1.483224, 2.541944, 0.02517], [5.888723, 1.706114, 2.358066], [2.942702, 0.011594, 0.025066], [4.421613, 4.243748, 2.35294], [4.404311, 2.543174, 0.025066], [2.943113, 1.699077, 2.461112], [2.944861, 5.096352, 4.607928], [1.477051, 4.251713, 6.961584], [1.460917, 2.554823, 4.68297], [-0.000565, 1.692406, 6.961584], [5.885549, 5.084403, 4.67744], [4.409406, 4.250796, 6.945404], [4.425552, 2.555615, 4.67744], [2.943108, 1.69908, 6.983906], [2.930637, 5.104564, 9.279146], [1.470993, 4.218902, 11.587689], [1.471128, 2.548928, 9.309459], [0.024821, 1.714057, 11.587689], [5.899147, 5.106032, 9.285224], [4.412268, 4.249143, 11.490379], [4.41362, 2.533025, 9.285224], [2.913453, 1.716201, 11.594766]]}}, {"cell": "close-packed stack, one Sn in layer 2 from a fault", "k_mesh": [15, 15, 6], "energy_eV": -63639.714124125865, "stress_GPa": [[0.3074, -0.0027, -0.0017], [-0.0027, 0.3043, 0.001], [-0.0017, 0.001, -1.187]], "total_site_moment_bohr_magnetons": 0.0, "start_made_by": "the ideal lattice", "start_angstrom": {"symbols": ["Ti", "Sn", "Ti", "Ti", "Ti", "Ti", "Ti", "Ti", "Ti", "Ti", "Ti", "Ti", "Ti", "Ti", "Ti", "Ti", "Ti", "Ti", "Ti", "Ti", "Ti", "Ti", "Ti", "Ti"], "cell": [[5.886, 0.0, 0.0], [2.943, 5.097426, 0.0], [-1.4715, 0.849571, 13.95]], "positions": [[0.0, 0.0, 0.0], [7.3575, 4.247855, 2.325], [1.4715, 2.548713, 0.0], [5.886, 1.699142, 2.325], [2.943, 0.0, 0.0], [4.4145, 4.247855, 2.325], [4.4145, 2.548713, 0.0], [2.943, 1.699142, 2.325], [2.943, 5.097426, 4.65], [1.4715, 4.247855, 6.975], [1.4715, 2.548713, 4.65], [0.0, 1.699142, 6.975], [5.886, 5.097426, 4.65], [4.4145, 4.247855, 6.975], [4.4145, 2.548713, 4.65], [2.943, 1.699142, 6.975], [2.943, 5.097426, 9.3], [1.4715, 4.247855, 11.625], [1.4715, 2.548713, 9.3], [-0.0, 1.699142, 11.625], [5.886, 5.097426, 9.3], [4.4145, 4.247855, 11.625], [4.4145, 2.548713, 9.3], [2.943, 1.699142, 11.625]]}, "relaxed_by_dft_angstrom": {"symbols": ["Ti", "Sn", "Ti", "Ti", "Ti", "Ti", "Ti", "Ti", "Ti", "Ti", "Ti", "Ti", "Ti", "Ti", "Ti", "Ti", "Ti", "Ti", "Ti", "Ti", "Ti", "Ti", "Ti", "Ti"], "cell": [[5.886, 0.0, 0.0], [2.943, 5.097426, 0.0], [-1.4715, 0.849571, 13.95]], "positions": [[0.022887, 0.013142, -0.028034], [7.358183, 4.247461, 2.309795], [1.471563, 2.522321, -0.028034], [5.860449, 1.713894, 2.353406], [2.92086, 0.012782, -0.02836], [4.415346, 4.21798, 2.352612], [4.414295, 2.548831, -0.075424], [2.969295, 1.713347, 2.352612], [2.950732, 5.102405, 4.685752], [1.472216, 4.247442, 6.929456], [1.471054, 2.539527, 4.685752], [0.008965, 1.693966, 6.982966], [5.87772, 5.102206, 4.684845], [4.412986, 4.257769, 6.979432], [4.414457, 2.548738, 4.744212], [2.933657, 1.695496, 6.979432], [2.93781, 5.099763, 9.285157], [1.464417, 4.251945, 11.608205], [1.466881, 2.55204, 9.285157], [-0.001029, 1.699736, 11.646256], [5.890256, 5.094969, 9.279967], [4.421352, 4.249838, 11.60958], [4.418939, 2.54615, 9.295676], [2.944709, 1.692217, 11.60958]]}}, {"cell": "close-packed stack, one Sn in layer 3 from a fault", "k_mesh": [15, 15, 6], "energy_eV": -63639.47374655566, "stress_GPa": [[0.3383, -0.0158, -0.0072], [-0.0158, 0.3201, 0.0041], [-0.0072, 0.0041, -1.493]], "total_site_moment_bohr_magnetons": 0.0, "start_made_by": "the ideal lattice", "start_angstrom": {"symbols": ["Ti", "Ti", "Ti", "Ti", "Ti", "Ti", "Ti", "Ti", "Sn", "Ti", "Ti", "Ti", "Ti", "Ti", "Ti", "Ti", "Ti", "Ti", "Ti", "Ti", "Ti", "Ti", "Ti", "Ti"], "cell": [[5.886, 0.0, 0.0], [2.943, 5.097426, 0.0], [-1.4715, 0.849571, 13.95]], "positions": [[0.0, 0.0, 0.0], [7.3575, 4.247855, 2.325], [1.4715, 2.548713, 0.0], [5.886, 1.699142, 2.325], [2.943, 0.0, 0.0], [4.4145, 4.247855, 2.325], [4.4145, 2.548713, 0.0], [2.943, 1.699142, 2.325], [2.943, 5.097426, 4.65], [1.4715, 4.247855, 6.975], [1.4715, 2.548713, 4.65], [0.0, 1.699142, 6.975], [5.886, 5.097426, 4.65], [4.4145, 4.247855, 6.975], [4.4145, 2.548713, 4.65], [2.943, 1.699142, 6.975], [2.943, 5.097426, 9.3], [1.4715, 4.247855, 11.625], [1.4715, 2.548713, 9.3], [-0.0, 1.699142, 11.625], [5.886, 5.097426, 9.3], [4.4145, 4.247855, 11.625], [4.4145, 2.548713, 9.3], [2.943, 1.699142, 11.625]]}, "relaxed_by_dft_angstrom": {"symbols": ["Ti", "Ti", "Ti", "Ti", "Ti", "Ti", "Ti", "Ti", "Sn", "Ti", "Ti", "Ti", "Ti", "Ti", "Ti", "Ti", "Ti", "Ti", "Ti", "Ti", "Ti", "Ti", "Ti", "Ti"], "cell": [[5.886, 0.0, 0.0], [2.943, 5.097426, 0.0], [-1.4715, 0.849571, 13.95]], "positions": [[0.000532, -0.000307, 0.050156], [7.338875, 4.233554, 2.30288], [1.46006, 2.555318, -0.016476], [5.889073, 1.722422, 2.30288], [2.942791, -0.014654, -0.010286], [4.434246, 4.236455, 2.305042], [4.427086, 2.556221, -0.010286], [2.941658, 1.699917, 2.251194], [2.940395, 5.09893, 4.647506], [1.460167, 4.238228, 6.997878], [1.493631, 2.535935, 4.66929], [0.002671, 1.71377, 6.997878], [5.884383, 5.123622, 4.669062], [4.426941, 4.240672, 6.994274], [4.391005, 2.537015, 4.669062], [2.941279, 1.700136, 7.054254], [2.940815, 5.098687, 9.250548], [1.477744, 4.258354, 11.615637], [1.462905, 2.553675, 9.311062], [-0.005971, 1.688485, 11.615637], [5.888602, 5.089907, 9.301264], [4.40827, 4.251452, 11.593753], [4.422313, 2.550219, 9.301264], [2.94853, 1.695949, 11.636528]]}}], "run_times": ["r²SCAN lattice constants in the DFT code (2 atoms): 86 s on 16 vCPUs (Intel Xeon).", "r²SCAN equation of state in the DFT code (2 atoms): 23 s on 16 vCPUs (Intel Xeon).", "vibrations with the learned potential PET-MAD (96 atoms): 45 s on 16 vCPUs (AMD EPYC).", "search for sites, and vibrations, with the learned potential PET-MAD (96 atoms): 64 s on 16 vCPUs (Intel Xeon).", "r²SCAN relaxation, 4 runs (24 to 96 atoms): 23 to 515 s each on 16 vCPUs (AMD EPYC, Intel Xeon).", "r²SCAN relaxation, 4 runs (24 atoms): 325 to 600 s each on 60 vCPUs (AMD EPYC).", "search for states of lower symmetry with the learned potential PET-MAD (24 atoms): 16 s on 16 vCPUs (Intel Xeon)."]}